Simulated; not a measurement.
{"property": "capture of carriers at a defect's level", "host": "α-Al₂O₃", "formula": "Al2O3", "space_group": "R-3c", "defect": "Hf on a site of Al next to an interstitial O", "symbol": "Hf_Al–O_i", "level": "(+2/+1)", "method": "Every value is calculated by DFT, and not measured, in our plane-wave PAW DFT code. Each is under its method's name: the screened hybrid HSE06; DD-r²SCAN, which is r²SCAN with a share of 1/ε∞ = 0.322 of unscreened exact exchange; the middle-range hybrid HISS; or plain r²SCAN, whose gap is too narrow. The cell has 190 sites, on r²SCAN's lattice, with one mean-value k-point and smooth cutoffs centred on 510 eV (HSE06 and HISS) and 540 eV (DD-r²SCAN and r²SCAN). Each charge's start came from a search of many sites, shapes and spins in r²SCAN and HSE06, on an earlier build. HSE06 relaxed those starts. To find two states that a downhill path joins, one charge's structure is then given the other charge and relaxed. Each method relaxed both states at those spins, and followed each along the line through the minima, with closed shells kept unpolarised. Lower electronic states were searched for at both minima's structures, and not at the other points. The points take a looser SCF tolerance than the default, which moved a test's energy by under 0.2 meV. Where the carrier leaves its orbital on the defect, the difference of the two curves is extended as a straight line. Levels have Kumagai and Oba's correction (Phys. Rev. B 89, 195205), and count from that method's own band edges. The ions beyond the cell are added, as a second vibration that a point charge displaces, to the relaxation energies, Huang–Rhys factors, light, barriers and cross-sections. Cross-sections follow Alkauskas, Yan and Van de Walle (Phys. Rev. B 90, 075202), on each method's anharmonic curves. All take HSE06's electron–phonon coupling with the bands within 26 meV of the edge, uncorrected for the cell's charge, and a point charge's Sommerfeld factor at HSE06's harmonic mean mass. That analysis is by our own code. There is no spin–orbit coupling, dispersion term, vibrational entropy or narrowing of the gap by vibrations.", "lab_check": {"result": "This kind missed most of the marks that were set before it was compared with measurements. Only its levels passed. The figures are HSE06's, mostly for Si, Ge and GaN, and no gate oxide or silicon nitride was checked.", "levels": "Passed in HSE06 and DD-r²SCAN, and missed in the other two. 55 of 57 were found, and missed by 0.13 eV on average (10% of the gap), and by up to 0.67. DD-r²SCAN's missed by 0.13, HISS's by 0.18 and r²SCAN's by 0.28. Differences within a host missed by 0.14 eV, which is 90% of their mean size, though those over 0.2 eV had the right sign in 93% of pairs. The only three in oxides (Ga₂O₃ and ZnO) were all about 0.4 eV too shallow (34 to 71% of their depth). HSE06's gaps of GaN and AlN are 8% too narrow, and the other hybrids' 5 to 16% too wide. Oxides' gaps may be further off.", "relaxation_energies": "Missed. 20 were too large by 0.17 eV on average (53% of the measured mean), as an offset and not a factor, and the other hybrids' were larger still. In GaN about 0.07 eV of that comes from how the measured ones are defined. Changes within a host were good to 28%, and those over 0.1 eV had the right sign in 96% of pairs. Ten phonon energies were 37% too low, largely as they leave out the ions beyond the cell.", "light": "Missed. All 16 energies were too low, by 0.45 eV on average (17%; DD-r²SCAN's missed by 12% and HISS's by 11%) and by up to 1.3 in ZnO, though changes over 0.2 eV within a host all had the right sign. Ten widths in GaN were within 11% on average, but their order was unreliable.", "cross_sections": "Missed badly. 30 of 44 got a value. The 16 that release under three times their relaxation energy were off by a median factor of 10, and by up to 10⁵. The other 14 were off by a median factor of about 6,000, and by up to 10¹⁰ or more, nearly all too low, as were all 7 at attractive centres.", "barriers": "Missed. The cross-sections' own had a value for only 11, which missed by 0.02 eV on average, or as much as their size. Of the 16 classical barriers on the curves, 8 were under 0.1 eV, and the rest were 0.12 to 2.3 eV. So a high barrier or a small cross-section here doesn't show that the real capture is slow."}, "known_error": "A random sample, of 69 levels of 25 defects, was repeated in HSE06 in a cell about twice as large, at one k-point. In gaps over 2 eV the levels moved by 0.3% of the gap on average, the relaxation energies by 1.5% of their mean and the barriers by 5% of theirs. In narrower gaps those were 1.3%, 7% and 27%, the last mostly in a few cases. Cross-sections typically moved under twofold, but at worst by over 10⁵ (in Ge). By the later, fuller set of those repeats, about one in nine distances between the minima, and one in seven Huang–Rhys factors, moved by 10% or more. Searching 26 crossings in all coordinates changed their barriers by about 20% of their mean, and lowered 5 by over 0.1 eV. In a small cell, VASP's HSE06 repeated 172 sums of the two relaxation energies to 0.3% of their mean in the wider gaps, and to 0.5% in the narrower. In one more it ended in another electronic state, and was 55% higher. A barrier that rests on an extended curve is rough. Searching 61 defects again, with three times the random moves, found a lower state at 7 of their 183 stable charges (4%).", "definitions": "Q is the mass-weighted distance along the straight line from the higher charge's minimum (x = 0) to the lower's (x = 1). A charge's relaxation energy is its energy at the other's structure above its own minimum. Its phonon energy is from the cell's curvature along Q about that minimum, and its Huang–Rhys factor counts the phonons in its relaxation. A barrier on the curves is the least classical energy at which the two states meet, with the carrier at its band's edge. Tunnelling or a crossing off the line can make a real activation energy far lower, and a repulsive centre's field adds to it. Marcus's is (released − λ)²/4λ, for the mean relaxation energy λ, where the two are within twofold. A capture is inverted if it releases more than the final charge's relaxation energy. Light's energies are vertical ones, between the level and that band's edge. They're given where they lie in the gap and both charges keep the carrier on the defect, and don't show that it glows. A width is at half height, for a Gaussian. It takes one vibration along the line for all those in the cell, and so is narrower than they would give wherever soft and stiff ones both take part. A cross-section is for direct capture by many phonons alone, into one final structure, and is the coefficient over √(3kT/m), with the density-of-states mass. It leaves out capture through excited or hydrogen-like states, other vibrations, Auger capture and light, so a real one can be far larger. The carrier is taken to be in its band, though many oxides trap holes by themselves. A host's atom between the sites, with an empty site beside it, has sometimes just swung aside by about 1 Å, with its bonds whole. A small v is a vacancy.", "notes_with_values_in_HSE06_unless_they_name_another_method": ["Some of these results are doubtful; see the notes after them."], "band_gap_eV": {"HSE06": 8.11, "DD-r²SCAN": 10.15, "HISS": 9.45, "r²SCAN": 7.15}, "level_above_valence_band_eV": {"HSE06": 0.17, "DD-r²SCAN": 1.1, "HISS": 0.61, "r²SCAN": -0.21}, "distance_between_the_minima_u½Å": {"HSE06": 1.85, "DD-r²SCAN": 1.99, "HISS": 2.01, "r²SCAN": 2.79}, "longest_move_of_an_atom_Å": {"HSE06": 0.15, "DD-r²SCAN": 0.17, "HISS": 0.17, "r²SCAN": 0.35}, "part_of_each_relaxation_energy_from_ions_beyond_the_cell_eV": 0.39, "states": [{"charge": 2, "net_spin_μB": 1, "structure_in_HSE06": "One Hf lies on a 6-fold site of Al, with 7 O at 1.99 to 2.40 Å. One O lies 0.94 Å from a 4-fold site of O, with 1 O at 1.29 Å, 1 Al at 1.78 Å and 1 Hf at 2.40 Å. Those two atoms are 2.40 Å apart. Of the host's other atoms, these have drawn apart: Al–O from 1.86 to 2.68 Å.", "relaxation_is_a_rough_one_from_an_extended_curve_in": "HSE06 and r²SCAN", "relaxation_energy_eV": {"HSE06": 1.09, "DD-r²SCAN": 1.4, "HISS": 1.4, "r²SCAN": 1.07}, "phonon_energy_meV": {"HSE06": 45, "DD-r²SCAN": 48, "HISS": 48, "r²SCAN": 30}, "Huang_Rhys_factor": {"HSE06": 19.0, "DD-r²SCAN": 25.0, "HISS": 25.0, "r²SCAN": 27.0}}, {"charge": 1, "net_spin_μB": 0, "structure_in_HSE06": "One O lies between the sites, with 1 O at 1.39 Å, 1 Al at 1.73 Å and 1 Hf at 2.26 Å. One Hf lies on a 6-fold site of Al, with 7 O at 1.99 to 2.26 Å. Those two atoms are 2.26 Å apart. Of the host's other atoms, these have drawn apart: Al–O from 1.86 to 2.58 Å.", "relaxation_energy_eV": {"HSE06": 1.53, "DD-r²SCAN": 1.78, "HISS": 1.81, "r²SCAN": 1.56}, "phonon_energy_meV": {"HSE06": 54, "DD-r²SCAN": 56, "HISS": 56, "r²SCAN": 41}, "Huang_Rhys_factor": {"HSE06": 25.0, "DD-r²SCAN": 29.0, "HISS": 29.0, "r²SCAN": 32.0}}], "electron_capture": {"reaction": "Hf_Al–O_i(+2) + e⁻ → Hf_Al–O_i(+1)", "centre": "attractive", "energy_released_eV": {"HSE06": 7.95, "DD-r²SCAN": 9.05, "HISS": 8.84, "r²SCAN": 7.36}, "barrier_rests_on_an_extended_curve_in": "r²SCAN", "barrier_on_the_curves_eV": {"HSE06": "over 2.5", "DD-r²SCAN": "over 2.5", "HISS": "over 2.5", "r²SCAN": "over 2.5"}, "Marcus's_barrier_eV": {"HSE06": "over 2.5", "DD-r²SCAN": "over 2.5", "HISS": "over 2.5", "r²SCAN": "over 2.5"}, "emitted_light_eV": {"HSE06": 6.42, "DD-r²SCAN": 7.27, "HISS": 7.03, "r²SCAN": 5.8}, "its_width_at_0_K_eV": {"HSE06": 0.78, "DD-r²SCAN": 0.82, "HISS": 0.82, "r²SCAN": 0.67}, "doubts_on_the_cross_section": "In HSE06 the capture releases over three times its relaxation energy, where one vibration gives far too little, and other routes usually take over. An attractive centre often captures much faster through its hydrogen-like states.", "direct_multiphonon_cross_section_at_300_K_cm²": {"HSE06": "under 1e-24", "DD-r²SCAN": "under 1e-24", "HISS": "under 1e-24"}, "in_HSE06": {"coupling_eV_per_u½Å": 0.058, "coupling_taken_at": "Hf_Al–O_i(+2)", "Sommerfeld_factor_at_300_K": 20.0}}, "hole_capture": {"reaction": "Hf_Al–O_i(+1) + h⁺ → Hf_Al–O_i(+2)", "centre": "repulsive", "energy_released_eV": {"HSE06": 0.17, "DD-r²SCAN": 1.1, "HISS": 0.61, "r²SCAN": -0.21}, "barrier_rests_on_an_extended_curve_in": "r²SCAN", "barrier_on_the_curves_eV": {"DD-r²SCAN": 0.02}, "Marcus's_barrier_eV": {"HSE06": 0.25, "DD-r²SCAN": 0.04, "HISS": 0.15, "r²SCAN": 0.44}, "absorbed_light_that_frees_the_carrier_eV": {"HSE06": 1.7, "DD-r²SCAN": 2.87, "HISS": 2.41, "r²SCAN": 1.35}, "direct_multiphonon_cross_section_at_300_K_cm²": {"HSE06": 9.3e-23, "DD-r²SCAN": 2.2e-19, "HISS": 3.8e-21}, "its_range_among_the_hybrids_in_decades": 3.4, "in_HSE06": {"coupling_eV_per_u½Å": 0.0054, "coupling_taken_at": "Hf_Al–O_i(+2)", "Sommerfeld_factor_at_300_K": 0.0013, "coefficient_at_300_K_cm³_per_s": 7.4e-16, "cross_section_cm²": {"150 K": "under 1e-24", "450 K": 1.5e-21}, "its_activation_energy_near_300_K_eV": 0.19}}, "agreement_between_methods": {"the_level_lies": {"in the gap's lower half": "HSE06, DD-r²SCAN and HISS", "outside the gap": "r²SCAN"}, "the_lower_barrier_on_the_curves_is": {"the hole's": "HSE06, DD-r²SCAN, HISS and r²SCAN"}, "the_electron's_capture_is": {"inverted": "HSE06, DD-r²SCAN, HISS and r²SCAN"}, "the_hole's_capture_is": {"not inverted": "HSE06, DD-r²SCAN, HISS and r²SCAN"}, "range_of_λ_among_the_hybrids_as_percent_of_its_mean": 20}, "atoms_in_HSE06": {"orbital_that_takes_the_carrier": "By Löwdin's projections at x = 0.5 and one k-point, which can make like atoms differ, it has 44% on O1 (mostly p), 17% on O2 (mostly p), 7% on O9 (mostly p) and 7% on O6 (mostly p), and 4% on the half of the atoms that is furthest from the defect.", "bonds_and_near_distances_that_change_most_Å_from_+2_to_+1": ["O2–Al2 2.179 → 1.996", "O1–Hf1 2.397 → 2.258", "O2–O1 1.290 → 1.391", "O6–Al4 2.031 → 1.943", "Al6–O10 2.012 → 1.959", "Al5–O9 2.089 → 2.037"], "columns": "atom | place at x = 0, in Å from the defect's middle | move to x = 1, in Å | moments at x = 0 and 1, in μB | Bader charges likewise", "nearest_atoms": ["O1 | -1.15 0.24 0.26 | 0.07 0.08 -0.11 | 0.48 0.00 | -0.44 -0.79", "Hf1 | 1.15 -0.24 -0.26 | -0.07 0.02 -0.03 | 0.00 0.00 | 2.75 2.74", "O2 | -2.07 -0.67 0.31 | 0.06 -0.03 0.07 | 0.24 0.00 | -0.68 -0.96", "Al1 | -1.06 1.51 1.50 | 0.02 -0.08 -0.03 | 0.01 0.00 | 2.58 2.58", "O3 | 0.21 -1.83 0.49 | 0.01 -0.01 -0.01 | 0.00 0.00 | -1.59 -1.60", "O4 | 0.59 1.50 0.56 | 0.06 0.03 0.00 | 0.00 0.00 | -1.59 -1.59", "O5 | 3.00 -0.36 0.48 | -0.03 0.00 0.00 | 0.00 0.00 | -1.60 -1.62", "O6 | -0.29 -0.38 -1.81 | 0.04 -0.04 -0.09 | 0.05 0.00 | -1.59 -1.61", "O7 | 1.95 1.05 -1.74 | 0.01 0.01 0.00 | 0.00 0.00 | -1.63 -1.63", "O8 | 2.01 -1.54 -1.75 | 0.00 0.00 -0.01 | 0.00 0.00 | -1.64 -1.65", "O9 | -0.37 -0.14 2.55 | 0.01 0.01 0.04 | 0.07 0.00 | -1.66 -1.71", "Al2 | -1.07 -1.78 1.89 | -0.04 0.07 -0.05 | 0.01 0.00 | 2.58 2.59", "Al3 | -3.72 -0.23 -0.51 | 0.10 -0.04 0.03 | 0.01 0.00 | 2.59 2.59", "Al4 | 1.27 -0.28 -3.11 | -0.01 -0.02 -0.01 | 0.00 0.00 | 2.59 2.59", "O10 | -2.74 -1.73 2.57 | -0.02 -0.03 0.04 | 0.02 0.00 | -1.71 -1.72", "Al5 | -1.10 1.13 4.03 | 0.01 -0.01 -0.02 | 0.00 0.00 | 2.58 2.58", "Al6 | -3.49 -3.00 3.93 | 0.00 0.01 0.00 | 0.00 0.00 | 2.59 2.59"]}, "curves_in_HSE06": {"columns": "x | Q in u½Å | the cell's energy in eV above its own minimum, of Hf_Al–O_i(+2) | of Hf_Al–O_i(+1). Brackets mark a point that the curve leaves out, as one charge's electrons are changing their state there or before it, and a dash one that wasn't obtained.", "points": ["-1.75 | -3.25 | 2.584 | 7.603", "-1.28 | -2.37 | 1.392 | 5.430", "-0.84 | -1.55 | 0.602 | 3.660", "-0.42 | -0.78 | 0.152 | 2.252", "0.00 | 0.00 | 0.000 | 1.137", "0.25 | 0.46 | 0.050 | 0.647", "0.50 | 0.93 | 0.190 | 0.291", "0.75 | 1.39 | 0.397 | 0.073", "1.00 | 1.85 | (0.590) | 0.000", "1.35 | 2.50 | (0.770) | 0.144", "1.71 | 3.17 | – | 0.604", "2.07 | 3.85 | – | 1.404", "2.45 | 4.55 | – | 2.604"]}, "host_crystal": {"primitive_cell_Å": ["-4.7596 0.0000 0.0000", "2.3798 -4.1219 0.0000", "-2.3798 1.3740 4.3321"], "supercell_matrix": [[-2, -3, -1], [0, 2, -1], [3, 0, -1]], "nearest_image_Å": 12.7, "means_over_directions_in_r²SCAN": {"optical_permittivity": 3.1, "static_permittivity": 10.1, "mean_longitudinal_optical_phonon_meV": 108}, "masses_of_one_band_and_valley_in_HSE06": {"electron": {"density_of_states": 0.38, "harmonic_mean": 0.38}, "hole": {"density_of_states": 2.1, "harmonic_mean": 0.9}}}, "notes_on_the_results": {"notes_with_values_in_HSE06_unless_they_name_another_method": ["This Hf_Al–O_i(+2) lies 0.39 eV above the lowest that was found at that charge, and so is metastable. The level between the two charges' lowest states is at 0.56 eV from the valence band's edge.", "In Hf_Al–O_i(+2) an atom lies just far enough off its site that our test doesn't count it as the named defect.", "In r²SCAN an atom ended over 0.25 Å from its start, so the values are for another structure than HSE06's.", "In r²SCAN the level lies outside the gap, so one of the two charges would give up its carrier to a band."]}, "run_times": ["HSE06 relaxation and search for lower electronic states in our DFT code, 4 runs (191 atoms): 19 to 36 s each on one H100.", "HSE06 in our DFT code: both charges' relaxations, the points of both curves, and the searches for lower electronic states (191 atoms): 159 s on one H100.", "HSE06 relaxation of the perfect supercell, and band edges in the primitive cell, in our DFT code (190 atoms): 22 s on one H200.", "HSE06 electron–phonon couplings with the band edges in our DFT code (191 atoms): 78 s on one H100.", "DD-r²SCAN in our DFT code: both charges' relaxations, the points of both curves, and the searches for lower electronic states (191 atoms): 211 s on one H100.", "DD-r²SCAN relaxation of the perfect supercell, and band edges in the primitive cell, in our DFT code (190 atoms): 14 s on one H200.", "HISS in our DFT code: both charges' relaxations, the points of both curves, and the searches for lower electronic states (191 atoms): 252 s on one H100.", "HISS relaxation of the perfect supercell, and band edges in the primitive cell, in our DFT code (190 atoms): 28 s on one H200.", "r²SCAN in our DFT code: both charges' relaxations, the points of both curves, and the searches for lower electronic states (191 atoms): 780 s on 32 vCPUs (AMD EPYC 9755).", "r²SCAN relaxation of the perfect supercell, and band edges in the primitive cell, in our DFT code (190 atoms): 12 s on 32 vCPUs (AMD EPYC)."]}